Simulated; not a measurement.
{"formula": "AgBiSn2Se4", "space_group": "P2/m", "property": "relaxed structure and formation energy", "method": {"name": "r²SCAN+rVV10", "program": "dft"}, "notes": ["A learned potential took the relaxation's first steps, and DFT finished it. No distortion of lower symmetry was looked for, except any that an order of spins or orbitals brings, so the crystal may be unstable against one.", "The hull is built from a list of measured and predicted phases of these elements, in the same method. Most of those were relaxed by a learned potential and then loosely by DFT, which in a few left the potential's cell as it was.", "In our tests the cohesive energies of 22 transition metals missed by 0.4 eV per atom on average, and a compound carries its elements' errors in proportion.", "Without spin–orbit coupling, which lowers free atoms of Tl, Pb, Bi and Po, the cohesive energy is too high.", "The states at the Fermi level are averaged over about 0.1 eV.", "A label such as Sn1 counts that element's sites, in the structure's order.", "Our list of phases has no other structure of this formula, so none was compared.", "r²SCAN+rVV10 puts Cu's and Ag's filled d levels too high, so such a compound's gap is typically 0.6 to 1.1 eV too narrow, and can close."], "structure": {"cell": {"a": 7.161, "b": 4.203, "c": 7.193, "beta": 109.11}, "sites": [["Ag", "1a", 0, 0, 0], ["Bi", "1f", 0, 0.5, 0.5], ["Sn", "1e", 0.5, 0.5, 0], ["Sn", "1g", 0.5, 0, 0.5], ["Se", "2m", 0.2427, 0, 0.7581], ["Se", "2n", 0.243, 0.5, 0.2423]], "relaxed_in": "r²SCAN+rVV10", "before_relaxation": {"source": "a calculated one from the Alexandria database", "space_group": "P2/m", "cell": {"a": 7.239, "b": 4.263, "c": 7.264, "beta": 109.28}, "sites": [["Ag", "1a", 0, 0, 0], ["Bi", "1f", 0, 0.5, 0.5], ["Sn", "1e", 0.5, 0.5, 0], ["Sn", "1g", 0.5, 0, 0.5], ["Se", "2m", 0.2421, 0, 0.7567], ["Se", "2n", 0.2417, 0.5, 0.2421]]}}, "values": {"formation_energy_eV_per_atom": -0.357, "energy_above_hull_meV_per_atom": 49, "cohesive_energy_eV_per_atom": 3.29, "band_gap_eV": 0.0, "states_at_fermi_level_per_eV_per_atom": 0.08, "unenhanced_sommerfeld_coefficient_mJ_per_K2_per_mol_of_atoms": 0.2, "density_g_per_cm3": 7.06, "volume_Å3_per_atom": 25.57, "magnetic_order": "none", "formation_energy_with_spin_orbit_eV_per_atom": -0.334, "band_gap_with_spin_orbit_eV": 0.0, "states_at_fermi_level_with_spin_orbit_per_eV_per_atom": null, "dimensions_of_bonding": 3, "is_polar": false, "nearest_neighbours_Å": {"Ag–Se": 2.83, "Sn–Se": 2.92, "Bi–Se": 2.93}, "neighbours": {"Ag": "6 Se (2 at 2.83 and 4 at 2.91 Å) [AgSe₆ octahedron]", "Bi": "6 Se (2 at 2.93 and 4 at 2.96 Å) [BiSe₆ octahedron]", "Sn1": "6 Se (2 at 2.92 and 4 at 2.96 Å) [SnSe₆ octahedron]", "Sn2": "6 Se (4 at 3.00 and 2 at 3.01 Å) [SnSe₆ octahedron]", "Se1": "1 Ag at 2.83 Å, 3 Sn (2 at 2.96 and 1 at 3.01 Å) and 2 Bi at 2.96 Å", "Se2": "2 Ag at 2.91 Å, 3 Sn (1 at 2.92 and 2 at 3.00 Å) and 1 Bi at 2.93 Å"}, "lowest_mixture_of_other_formulas": [{"formula": "SnSe", "space_group": "Pnma", "share_of_atoms": 0.375, "formation_energy_eV_per_atom": -0.478, "structure_is_from": "the Materials Project"}, {"formula": "Bi2Se3", "space_group": "R-3m", "share_of_atoms": 0.312, "formation_energy_eV_per_atom": -0.439, "structure_is_from": "the Materials Project"}, {"formula": "AgSnSe2", "space_group": "R-3m", "share_of_atoms": 0.25, "formation_energy_eV_per_atom": -0.357, "structure_is_from": "the Materials Project"}, {"formula": "Ag", "share_of_atoms": 0.062}], "energy_above_that_mixture_meV_per_atom": 49}, "notes_on_the_results": {"notes": ["The values with spin–orbit coupling rest on a further run, with no atom moved. All the others leave it out. In our tests on four compounds of Pb, formation energies lay 0.12 eV per atom below measured enthalpies on average without the coupling, and 0.03 below with it. Its states at the Fermi level have no value with spin–orbit coupling, since the further runs, on their own k-points, don't agree well enough with the ground state.", "Through its 6 Se, Ag shares edges with 2 Ag, 4 Bi and 6 Sn, and corners with 6 Sn. Through its 6 Se, Bi shares edges with 4 Ag, 2 Bi and 6 Sn, and corners with 6 Sn. Through its 6 Se, Sn1 shares edges with 4 Ag, 2 Bi and 6 Sn, and corners with 6 Bi. Through its 6 Se, Sn2 shares edges with 2 Ag, 4 Bi and 6 Sn, and corners with 6 Ag.", "The formation energy is relative to fcc Ag, rhombohedral Bi, grey Sn and trigonal Se.", "No lower state came from starting with parallel spins.", "It has no gap, as the valence and conduction bands overlap, by at least 0.46 eV.", "With spin–orbit coupling it has no gap, as the valence and conduction bands overlap by at least 0.23 eV. Without it there is none, as they overlap by at least 0.46 eV. The two overlaps come from different k-points, so a change in them needn't all be the coupling's."], "on_the_method": {"known_error": "On compounds with a large volume per atom in our tests, it missed measured formation enthalpies by 0.06 eV per atom and volumes by 1.7% on average. Its competing phases and elements may have used any of our builds. Put on one zero, their energies agreed within 0.13 meV per atom in nine of ten, but about one magnetic run in fifty ended in another state."}}, "run_times": {"relaxation_and_ground_state": ["The learned potential PET-MAD, first guess at the structure, which DFT may not use (8 atoms): 17 s on 4 vCPUs (AMD EPYC).", "r²SCAN+rVV10 single point, 2 runs (8 atoms): 10 s (144 k-points, light settings) and 24 s (48 k-points, spin-polarised) on 4 vCPUs (AMD EPYC).", "r²SCAN+rVV10 single point, 4 runs (8 atoms): from 7 s (144 k-points, spin-polarised, light settings) to 12 s (420 k-points) on 16 vCPUs (AMD EPYC), summing to 37 s.", "r²SCAN+rVV10 relaxation, 2 runs (8 atoms): 11 s (96 k-points, 5 steps) and 14 s (420 k-points, 3 steps) on 16 vCPUs (AMD EPYC).", "r²SCAN+rVV10 single point with band energies, 4 runs (8 atoms, 240 k-points): from 10 s (bands at 10 k-points) to 23 s (bands at 1,020 k-points) on 16 vCPUs (AMD EPYC), summing to 57 s.", "r²SCAN+rVV10 single point with density of states (8 atoms, 96 k-points, 768-point k-mesh for the density of states): 28 s on 16 vCPUs (AMD EPYC).", "r²SCAN+rVV10+SOC single point with density of states (8 atoms, 96 k-points, 768-point k-mesh for the density of states): 39 s on 16 vCPUs (AMD EPYC).", "r²SCAN+rVV10+SOC single point with band energies (8 atoms, 96 k-points, bands at 16 k-points): 15 s on 16 vCPUs (AMD EPYC).", "Together these used 57 vCPU-minutes."]}}